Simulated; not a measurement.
{"series": "A metal's adatom takes a ligand from the terrace and desorbs (the metal and its face: W on W(110); the element that it takes: I; the atoms of that element that it already has: 2; its other ligands, which are O atoms: 0)", "what_changes": "the atoms of that element on the cell's terrace", "about": "These values are gathered from the members' own records, and the series may have further members that aren't given here. A pair of members is compared in the methods that have both. The methods disagree on it if two put it in opposite orders, each by more than any stated margin, and it's otherwise too close to tell if one is within that margin. Signs are counted likewise. A percentage is null where the mean size is within the margin. Agreement between methods doesn't show that they're right.", "quantities": [{"quantity": "the reaction energy of the ligand's uptake, to the lowest adsorbed product found, in eV", "methods_and_checks": ["Plane-wave PAW DFT on slabs in the DFT code, with no zero-point terms. A learned potential proposed the structures, r²SCAN+rVV10 converged them, and any other method is a single point on those. This sort of step hasn't been checked against measurements. In a related check of 14 measured bonds of H, O, Cl and I atoms to metals, r²SCAN+rVV10 overbound by a mean 12% (28% in the four with a halogen), where RPBE erred by 5%. RPBE has no dispersion term, so can put a state that dispersion binds, as it does a large adsorbed molecule, far too high. The methods' agreement is therefore also counted without it."], "members": [{"member": "1", "note": "Its own record lists a doubt. One of its adsorbed product's ligands still sits in a hollow of the terrace.", "r²SCAN+rVV10": 0.66, "rev-vdW-DF2": 0.6, "RPBE": 0.58}, {"member": "4", "note": "Its own record lists a doubt.", "r²SCAN+rVV10": 0.54, "rev-vdW-DF2": 0.56, "RPBE": 0.65}], "agreement": {"margin": 0.03, "all methods but RPBE": {"on_each_member's_sign": {"agree": 2, "disagree": 0}, "on_each_pair's_order": {"agree": 1, "disagree": 0}}, "all methods": {"on_each_member's_sign": {"agree": 2, "disagree": 0}, "on_each_pair's_order": {"agree": 0, "disagree": 1}}, "rev-vdW-DF2 against r²SCAN+rVV10": {"on_each_member's_sign": {"agree": 2, "disagree": 0}, "on_each_pair's_order": {"agree": 1, "disagree": 0}, "mean_difference": -0.02, "mean_absolute_difference_as_percent_of_the_mean_size": 6.7, "mean_absolute_difference_in_changes_between_members_as_percent_of_their_mean_size": 66.7}, "RPBE against r²SCAN+rVV10": {"on_each_member's_sign": {"agree": 2, "disagree": 0}, "on_each_pair's_order": {"agree": 0, "disagree": 1}, "mean_difference": 0.015, "mean_absolute_difference_as_percent_of_the_mean_size": 15.8, "mean_absolute_difference_in_changes_between_members_as_percent_of_their_mean_size": 158.3}}}, {"quantity": "the desorption energy of the lowest adsorbed product found, in eV", "methods_and_checks": ["Plane-wave PAW DFT on slabs in the DFT code, with no zero-point terms. A learned potential proposed the structures, r²SCAN+rVV10 converged them, and any other method is a single point on those. This sort of step hasn't been checked against measurements. In a related check of 14 measured bonds of H, O, Cl and I atoms to metals, r²SCAN+rVV10 overbound by a mean 12% (28% in the four with a halogen), where RPBE erred by 5%. RPBE has no dispersion term, so can put a state that dispersion binds, as it does a large adsorbed molecule, far too high. The methods' agreement is therefore also counted without it."], "members": [{"member": "1", "note": "Its own record lists a doubt. One of its adsorbed product's ligands still sits in a hollow of the terrace.", "r²SCAN+rVV10": 7.25, "rev-vdW-DF2": 6.96, "RPBE": 4.78}, {"member": "4", "note": "Its own record lists a doubt.", "r²SCAN+rVV10": 6.9, "rev-vdW-DF2": 6.75, "RPBE": 4.26}], "agreement": {"margin": 0.03, "all methods but RPBE": {"on_each_member's_sign": {"agree": 2, "disagree": 0}, "on_each_pair's_order": {"agree": 1, "disagree": 0}}, "all methods": {"on_each_member's_sign": {"agree": 2, "disagree": 0}, "on_each_pair's_order": {"agree": 1, "disagree": 0}}, "rev-vdW-DF2 against r²SCAN+rVV10": {"on_each_member's_sign": {"agree": 2, "disagree": 0}, "on_each_pair's_order": {"agree": 1, "disagree": 0}, "mean_difference": -0.22, "mean_absolute_difference_as_percent_of_the_mean_size": 3.1, "mean_absolute_difference_in_changes_between_members_as_percent_of_their_mean_size": 40.0}, "RPBE against r²SCAN+rVV10": {"on_each_member's_sign": {"agree": 2, "disagree": 0}, "on_each_pair's_order": {"agree": 1, "disagree": 0}, "mean_difference": -2.56, "mean_absolute_difference_as_percent_of_the_mean_size": 36.1, "mean_absolute_difference_in_changes_between_members_as_percent_of_their_mean_size": 48.6}}}, {"quantity": "the reaction energy, to the product in the gas, in eV", "methods_and_checks": ["Plane-wave PAW DFT on slabs in the DFT code, with no zero-point terms. A learned potential proposed the structures, r²SCAN+rVV10 converged them, and any other method is a single point on those. This sort of step hasn't been checked against measurements. In a related check of 14 measured bonds of H, O, Cl and I atoms to metals, r²SCAN+rVV10 overbound by a mean 12% (28% in the four with a halogen), where RPBE erred by 5%. RPBE has no dispersion term, so can put a state that dispersion binds, as it does a large adsorbed molecule, far too high. The methods' agreement is therefore also counted without it."], "members": [{"member": "1", "note": "Its own record lists a doubt. One of its adsorbed product's ligands still sits in a hollow of the terrace.", "r²SCAN+rVV10": 7.91, "rev-vdW-DF2": 7.55, "RPBE": 5.37}, {"member": "4", "note": "Its own record lists a doubt.", "r²SCAN+rVV10": 7.44, "rev-vdW-DF2": 7.3, "RPBE": 4.91}], "agreement": {"margin": 0.03, "all methods but RPBE": {"on_each_member's_sign": {"agree": 2, "disagree": 0}, "on_each_pair's_order": {"agree": 1, "disagree": 0}}, "all methods": {"on_each_member's_sign": {"agree": 2, "disagree": 0}, "on_each_pair's_order": {"agree": 1, "disagree": 0}}, "rev-vdW-DF2 against r²SCAN+rVV10": {"on_each_member's_sign": {"agree": 2, "disagree": 0}, "on_each_pair's_order": {"agree": 1, "disagree": 0}, "mean_difference": -0.25, "mean_absolute_difference_as_percent_of_the_mean_size": 3.3, "mean_absolute_difference_in_changes_between_members_as_percent_of_their_mean_size": 46.8}, "RPBE against r²SCAN+rVV10": {"on_each_member's_sign": {"agree": 2, "disagree": 0}, "on_each_pair's_order": {"agree": 1, "disagree": 0}, "mean_difference": -2.54, "mean_absolute_difference_as_percent_of_the_mean_size": 33.0, "mean_absolute_difference_in_changes_between_members_as_percent_of_their_mean_size": 2.1}}}]}